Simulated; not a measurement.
{"formula": "SbO2", "space_group": "Pna2_1", "property": "relaxed structure and ground state", "method": {"name": "optB88-vdW", "program": "VASP 6.6.1", "in_general": "The crystal is relaxed with density functional theory in VASP, a plane-wave PAW code, using optB88-vdW, a nonlocal van der Waals functional, with spin. DFT starts from a learned potential's guess (PET-MAD or PET-OMat) where that lies near the starting structure, and from the starting structure too where the guess goes far. A few collinear magnetic orders are tried wherever a moment survives, and the relaxation keeps the starting symmetry unless such an order lowers it. All this is at 0 K, for perfectly ordered crystals, without zero-point energy, spin–orbit coupling or a Hubbard U. VASP gives the energies, forces and stresses, and our own optimiser moves the atoms and the cell, with the stress corrected for the finite cutoff.", "caveats": ["This is the usual orthorhombic Sb₂O₄. An early report has it as cubic."]}, "values": {"volume_Å3_per_atom": 13.38, "density_g_per_cm3": 6.36, "formation_energy_eV_per_atom": -1.499, "band_gap_eV": 2.03, "least_direct_gap_eV": 2.05, "magnetic_order": "none"}, "structure": {"cell": {"a": 5.524, "b": 4.882, "c": 11.904}, "sites": [["Sb", "4a", 0.0246, 0.0331, 0], ["Sb", "4a", 0.1277, 0.5017, 0.2479], ["O", "4a", 0.0771, 0.8042, 0.8069], ["O", "4a", 0.1482, 0.665, 0.4063], ["O", "4a", 0.1576, 0.3002, 0.6881], ["O", "4a", 0.1818, 0.3423, 0.0932]], "relaxed_in": "optB88-vdW", "starting_structure": "a measured one from the Crystallography Open Database", "before_relaxation": {"space_group": "Pna2_1", "cell": {"a": 5.434, "b": 4.809, "c": 11.779}, "sites": [["Sb", "4a", 0.0225, 0.0358, 0], ["Sb", "4a", 0.1273, 0.5008, 0.2483], ["O", "4a", 0.0822, 0.7979, 0.8052], ["O", "4a", 0.1482, 0.668, 0.4076], ["O", "4a", 0.1512, 0.2946, 0.6912], ["O", "4a", 0.1825, 0.3428, 0.0952]]}}, "measured": ["Measured at an unlisted temperature: a = 5.434 Å, b = 4.809 Å and c = 11.779 Å (Amador et al., Inorganic Chemistry, 1988; COD 9012516). The relaxed volume is 4.3% larger. In the measured cell, the relaxed fractional coordinates put every atom within 0.06 Å of its measured place."], "notes_on_the_results": {"notes": ["Relaxed SbO₂: space group Pna2_1, 24 atoms in the primitive cell, 13.38 Å³ per atom, 6.36 g/cm³", "Neighbours: Sb1 has 6 O (4 at 2.07 to 2.28, 1 at 2.57 and 1 at 2.94 Å) [1 more O at 3.06 Å]. Sb2 has 6 O at 1.98 to 2.05 Å [SbO₆ octahedron, angles 80 to 101°]. O1 has 3 Sb (1 at 2.00, 1 at 2.02 and 1 at 2.57 Å, the nearest two 134° apart). O2 has 3 Sb (1 at 2.05, 1 at 2.08 and 1 at 2.22 Å). O3 has 3 Sb (1 at 1.98, 1 at 2.01 and 1 at 2.94 Å, the nearest two 134° apart). O4 has 3 Sb (1 at 2.02, 1 at 2.07 and 1 at 2.28 Å). The shortest Sb–Sb distance is 3.48 Å.", "Formation energy: −1.499 eV per atom, from rhombohedral Sb (space group R-3m) and O₂ molecules.", "Magnetism: no moments survive from a start with parallel spins.", "Band gap (optB88-vdW): 2.03 eV, indirect, from Γ to a point near k = (0, 0, 0.27). At their nearest, the two edges' k-points lie 0.14 Å⁻¹ apart. The least direct gap is 2.05 eV, at a point near k = (0, 0, 0.17). Here k is in the reciprocal axes of the conventional cell."]}, "run_times": {"this_calculation": ["VASP, optB88-vdW single point, 2 runs (24 atoms): 2.8 min (18 k-points, spin-polarised, light settings) and 2.8 min (60 k-points) on 32 vCPUs (AMD EPYC).", "The learned potential PET-OMat, finite-difference Hessian to precondition DFT's relaxation (24 atoms): 9 s on 4 vCPUs (Intel Xeon).", "VASP, optB88-vdW relaxation (24 atoms, 18 k-points, 3 steps): 4.5 min on 32 vCPUs (AMD EPYC).", "VASP, optB88-vdW single point with band energies (24 atoms, 36 k-points, bands at 90 k-points): 10 min on 32 vCPUs (AMD EPYC).", "Together these used 11 vCPU-hours."]}}